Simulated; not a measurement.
{"formula": "P4N4F8", "space_group": "P2_1/c", "property": "spin–orbit splittings at the band edges", "method": {"name": "r²SCAN with spin–orbit coupling", "program": "dft", "known_error": "In our tests on 11 semiconductors with no atom heavier than tellurium, r²SCAN's split-off energies were typically 5% under the measured ones (in Carrier and Wei, arXiv:cond-mat/0403409), while its gaps are usually too narrow, and its spin splittings have had only one test against measurement (Sakano et al., arXiv:1205.3005)."}, "notes": ["The bands, and so the gap, were made self-consistent with spin–orbit coupling, with no atom moved.", "The crystal has an inversion, which with time reversal keeps every level twofold, so no band's spins are split.", "Coordinates of k are in the reciprocal axes of the conventional cell.", "The remaining notes are on the crystal's structure and ground state.", "In a crystal of molecules, the gap in r²SCAN+rVV10 was typically 35 to 45% narrower than by G₀W₀ in our tests."], "caution": "The crystal's structure or ground state is in some doubt; see the notes after the results.", "structure": {"cell": {"a": 4.676, "b": 13.396, "c": 7.215, "beta": 108.86}, "sites": [["P", "4e", 0.0609, 0.1206, 0.189], ["P", "4e", 0.3528, 0.5713, 0.7108], ["N", "4e", 0.2155, 0.6102, 0.4987], ["N", "4e", 0.2817, 0.0333, 0.2769], ["F", "4e", 0.0589, 0.6585, 0.1493], ["F", "4e", 0.3094, 0.6498, 0.855], ["F", "4e", 0.2507, 0.2119, 0.1707], ["F", "4e", 0.3009, 0.0781, 0.7392]], "relaxed_in": "r²SCAN+rVV10", "starting_structure": "a calculated one from the Materials Project"}, "values": {"r²SCAN_gap_without_the_coupling_eV": 6.1, "r²SCAN_gap_with_the_coupling_eV": 6.1, "valence_top_at": "near k = (0.46, 0, 0.04)", "conduction_bottom_at": "Γ", "valence_spin_splitting_meV": 0, "valence_spin_splitting_coefficient_α_eV_Å": 0, "conduction_spin_splitting_meV": 0, "conduction_spin_splitting_coefficient_α_eV_Å": 0}, "ground_state": {"method": "r²SCAN+rVV10", "program": "dft", "energy_above_hull_meV_per_atom": 0, "magnetic_order": "none"}, "notes_on_the_results": {"notes": ["Without the coupling, neither edge is a threefold level that lies clear of the other bands, so no split-off energy is given.", "The remaining notes are on the crystal's structure and ground state.", "The crystal's relaxation moved far from the starting structure."]}, "run_times": {"this_property": ["r²SCAN single point (32 atoms, 24 k-points): 23 s on 4 vCPUs (Intel Xeon).", "r²SCAN single point (32 atoms, 96 k-points): 20 s on 16 vCPUs (Intel Xeon).", "r²SCAN single point with band energies, 3 runs (32 atoms, 24 k-points): from 12 s (bands at 21 k-points) to 21 s (bands at 85 k-points) on 16 vCPUs (Intel Xeon), summing to 46 s.", "r²SCAN+SOC single point with band energies (32 atoms, 24 k-points, with a search for the band edges over many further k-points): 29 s on 16 vCPUs (Intel Xeon).", "Together these used 27 vCPU-minutes."]}}